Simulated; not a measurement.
{"series": "Knocking O, kicked with any ligands of its own, off bare Al(100), along the normal, after a modification (added O)", "what_changes": "the coverage, and with it the site", "about": "These values are gathered from the members' own records, and the series may have further members that aren't given here. A pair of members is compared in the methods that have both. The methods disagree on it if two put it in opposite orders, each by more than any stated margin, and it's otherwise too close to tell if one is within that margin. Signs are counted likewise. A percentage is null where the mean size is within the margin. Agreement between methods doesn't show that they're right.", "quantities": [{"quantity": "the least kick that takes it off, in eV", "methods_and_checks": ["Molecular dynamics in r²SCAN in VASP, on few k-points, with each threshold found to within 3%. Where surfaces are compared, each has one site, chosen for its few bonds to the host, and beside a foreign atom if any is. It needn't be the easiest site. A group's atoms all get the same velocity, and the threshold for a recoil of just one of them could be quite different. A sample was searched again in other functionals. Three thresholds in r²SCAN were checked against electron-beam damage. A threshold's largest part is the energy to free an atom, which was checked by 24 elements' cohesive energies, without zero-point or spin–orbit terms. In r²SCAN those are a mean of 0.36 eV (6%) off, and the differences between elements 0.51 eV (25%), of which 94% have the right sign. The three thresholds meet the marks that were set beforehand, but those differences miss theirs, of 20%, so a comparison between elemental solids is rough."], "members": [{"member": "1 in the cell, or 0.8 per nm²: O from atom 80, with 3 bonds to Al", "r²SCAN": 8.8}, {"member": "4 in the cell, or 3.1 per nm²: O from atom 83, with 3 bonds to Al", "r²SCAN": 9.86}, {"member": "8 in the cell, or 6.3 per nm²: O from atom 78, with 3 bonds to Al", "r²SCAN": 10.6}]}, {"quantity": "the frozen removal energy, in eV", "methods_and_checks": ["In VASP, on few k-points. The energy to take the kicked atoms far away with every atom frozen, theirs and the slab's, as single points on the r²SCAN structure. The slab and the free atoms are each neutral, and each the lowest that a few starting spins led to. The other methods start from r²SCAN's electronic states, and only rVV10 has long-range dispersion. Nothing relaxes, so it's more than a desorption energy. It can't be measured."], "members": [{"member": "1 in the cell, or 0.8 per nm²: O from atom 80, with 3 bonds to Al", "r²SCAN": 7.44, "r²SCAN+rVV10": 7.51, "PBEsol": 7.79, "RPBE": 6.87}, {"member": "4 in the cell, or 3.1 per nm²: O from atom 83, with 3 bonds to Al", "r²SCAN": 7.97, "r²SCAN+rVV10": 8.03, "PBEsol": 8.25, "RPBE": 7.33}, {"member": "8 in the cell, or 6.3 per nm²: O from atom 78, with 3 bonds to Al", "r²SCAN": 8.77, "r²SCAN+rVV10": 8.84, "PBEsol": 8.93, "RPBE": 8.06}], "agreement": {"margin": 0.1, "all methods": {"on_each_member's_sign": {"agree": 3, "disagree": 0}, "on_each_pair's_order": {"agree": 3, "disagree": 0}}, "r²SCAN+rVV10 against r²SCAN": {"on_each_member's_sign": {"agree": 3, "disagree": 0}, "on_each_pair's_order": {"agree": 3, "disagree": 0}, "mean_difference": 0.0667, "mean_absolute_difference_as_percent_of_the_mean_size": 0.8, "mean_absolute_difference_in_changes_between_members_as_percent_of_their_mean_size": 0.8}, "PBEsol against r²SCAN": {"on_each_member's_sign": {"agree": 3, "disagree": 0}, "on_each_pair's_order": {"agree": 3, "disagree": 0}, "mean_difference": 0.263, "mean_absolute_difference_as_percent_of_the_mean_size": 3.3, "mean_absolute_difference_in_changes_between_members_as_percent_of_their_mean_size": 14.3}, "RPBE against r²SCAN": {"on_each_member's_sign": {"agree": 3, "disagree": 0}, "on_each_pair's_order": {"agree": 3, "disagree": 0}, "mean_difference": -0.64, "mean_absolute_difference_as_percent_of_the_mean_size": 7.9, "mean_absolute_difference_in_changes_between_members_as_percent_of_their_mean_size": 10.5}}}]}